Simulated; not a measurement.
{"formula": "Hf4AlSnC2", "space_group": "P-6m2", "property": "plasma frequency and Fermi velocity", "method": {"name": "r²SCAN", "program": "The DFT code and BoltzTraP2 26.3.1", "known_error": "In our tests on 28 metals, its plasma frequencies missed the measured ones by 13% in the median and were mostly too high, most of all in the magnets Fe and FeSn, at 1.7 and 2.6 times the measured."}, "notes": ["BoltzTraP2 interpolated the bands from 735 irreducible k-points. The sums over the Fermi surface are at 300 K, without spin–orbit coupling. The plasma frequency is Drude's, unscreened. All electrons are taken to have one mean free path λ, which isn't calculated. Correlations that make electrons heavier are left out."], "structure": {"cell": {"a": 3.299, "c": 14.359}, "sites": [["Hf", "2g", 0, 0, 0.3329], ["Hf", "2h", "1/3", "2/3", 0.1608], ["Al", "1a", 0, 0, 0], ["Sn", "1d", "1/3", "2/3", 0.5], ["C", "2i", "2/3", "1/3", 0.2478]], "relaxed_in": "r²SCAN", "starting_structure": "a calculated one from the Open Quantum Materials Database"}, "values": {"plasma_frequency_eV": 4.25, "rms_fermi_velocity_1e5_m_per_s": 6.42, "resistivity_times_mean_free_path_1e-16_ohm_m2": 18.1, "lowest_plasma_frequency_eV": 3.14, "highest_plasma_frequency_eV": 4.71, "resistivity_times_mean_free_path_along_best_axis_1e-16_ohm_m2": 15.3, "resistivity_times_mean_free_path_along_worst_axis_1e-16_ohm_m2": 27.9}, "ground_state": {"method": "r²SCAN", "program": "dft", "energy_above_hull_meV_per_atom": 25, "magnetic_order": "none"}, "notes_on_the_results": {"notes": ["The plasma frequency is 4.71 eV in the ab plane and 3.14 along c, with a root mean square of 4.25. On their own k-mesh, these sums have 0.28 states per eV and atom at the Fermi level.", "The resistivity times λ is 15.3 × 10⁻¹⁶ Ω m² in the ab plane and 27.9 along c, with a harmonic mean of 18.1."]}, "run_times": {"this_property": ["r²SCAN single point with band energies, 2 runs (8 atoms, 432 k-points): 20 s (bands at 72 k-points) and 26 s (bands at 132 k-points) on 4 vCPUs (AMD EPYC).", "r²SCAN single point with band energies, 5 runs (8 atoms, 432 k-points): from 16 s to 23 s (both of those: bands at 320 k-points) on 16 vCPUs (AMD EPYC), summing to 1.7 min.", "BoltzTraP2, band interpolation and Boltzmann transport, 4 runs (8 atoms, 6 bands): from 9 s (72 irreducible k-points) to 14 s (735 irreducible k-points) on 4 vCPUs (AMD EPYC), summing to 41 s.", "Together these used 33 vCPU-minutes."]}}